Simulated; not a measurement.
{"material": "amorphous SiO₂/largely crystalline HfO₂ with an oxide layer of 50% Po and 50% Ta", "family": "dipole layers between amorphous silica and largely crystalline hafnia", "design": {"dopant": "Po", "codopant": "Ta", "share": 50}, "added_cations_1e14_per_cm2": {"Po": 3.63, "Ta": 3.63}, "method": "Learned potentials made this structure. NEP89 quenched the two films, and PET-MAD relaxed them, and then, with every mass set to 25 u, melted the middle of the stack at 5000 K, held it at 3200 K for 4.5 ps, cooled it to 1400 K in 9 ps and then to 100 K, and relaxed it. r²SCAN at 500 eV (PAW, Γ point, dipole correction) then relaxed it for up to 12 steps, towards 0.12 eV/Å. Atoms tagged 0 stayed where the potentials put them, and those tagged 2 moved as one body. The undoped stacks' and crystalline oxides' values were calculated beforehand in the DFT code, with the same PAW files. A threshold shift is the vacuum step of a blank, which is the same stack with a layer of HfO₂, less this stack's.", "check_against_measurements": "This method missed its check: for six elements, differences between mean shifts were 0.32 V off, where 0.25 was allowed and predicting no change gives 0.44. That supports a large change's direction, and not its size. The other quantities are unchecked. No measured shift was compared for Po.", "limits": "There is no silicon channel, gate metal or fixed charge, and the layer was put at the interface by hand. The potentials have no explicit long-range electrostatics. PET-MAD's energies favour large dipoles more than r²SCAN's do, so it probably exaggerates differences between layers. The slab's free faces can set its gap. The melt's height is fixed by an assumed volume for each oxide, which the added thickness mostly repeats.", "note": "This is one small glass. Its step scatters from glass to glass by 0.6 to 1.2 V, depending on the layer, so only the mean of many is a prediction. A state's shares are as the DFT code divides it among the atoms, and another division would give other shares.", "zero_of_the_shifts": "The blank only adds HfO₂ to HfO₂, which should shift nothing, yet its vacuum step lies 0.26 ± 0.05 V from that of the stack with no layer, for an unknown cause. So the zero of these shifts is unsure by about that much, and those from the blank were mostly more negative than the measured ones.", "threshold_shift_of_all_cells_V": {"mean": -0.796, "standard_error": 0.076, "cells": 125, "mean_from_the_stack_with_no_layer": -0.512}, "r2SCAN": {"vacuum_step_hafnia_less_silica_eV": -0.895, "slab_gap_eV": 2.591, "highest_filled_state_shares": {"Si": 0.0, "O": 0.94, "Hf": 0.05, "Ta": 0.0, "Po": 0.0}, "lowest_empty_state_shares": {"Si": 0.06, "O": 0.45, "Hf": 0.0, "Ta": 0.0, "Po": 0.49}, "threshold_shift_V": -0.937, "largest_force_left_eV_per_angstrom": 0.447, "dopants": {"Po": {"effective_coordination_number": 3.71, "oxygen_bond_angstrom": 2.07, "share_of_its_oxygens_on_Si": 0.69, "share_of_its_oxygens_on_Hf": 0.0}, "Ta": {"effective_coordination_number": 5.36, "oxygen_bond_angstrom": 1.966, "share_of_its_oxygens_on_Si": 0.25, "share_of_its_oxygens_on_Hf": 0.6}}, "Si_O_Si_bridges": 42, "oxygens_on_one_Si": 13, "O_O_bonds": 0}, "structure_from_the_learned_potentials": {"cell_angstrom": [10.5, 10.5, 30.0], "elements": "Si O O O O Si O Si O O O O O O O O Si O O O O Si Si O Si Si Si Si O O O O O O O O O Si O O O Si Si O O O Si O Si Si Si Si O O Si O O O O O O O Si Si O O Si Si O Si O O Hf O O O Hf O O Hf O Hf Hf Hf O O O Hf Hf Hf O O O O O O O O O O O Hf O Hf Hf O O O Hf Hf O Hf O Hf O O O O O Hf Hf O O O O O Hf O O O O Hf Hf O Hf O O O O O O O Hf Hf O O O O O Ta O O O Ta O O Ta Ta O O Po O O O O Po Po O O Po", "tags": "11111001100110100000000001110111011111111100100110011011011010110000000121211111112121121212121212212222112111111121222221222111221221112222122211111111111111111111111111", "positions_angstrom": [[2.939, 0.802, 11.145], [4.81, 4.531, 11.276], [9.718, 2.601, 16.187], [2.479, 6.666, 12.519], [4.092, 10.259, 10.667], [8.188, 0.898, 6.96], [1.486, 5.811, 5.312], [3.522, 8.613, 15.638], [0.101, 8.914, 12.358], [5.612, 6.841, 7.308], [10.018, 4.666, 8.571], [8.942, 3.445, 10.965], [7.191, 1.891, 17.302], [2.063, 1.444, 7.931], [8.964, 9.157, 10.341], [3.98, 1.221, 5.983], [5.26, 0.381, 6.554], [0.76, 6.857, 7.627], [5.217, 0.581, 8.154], [10.128, 4.132, 6.064], [8.543, 2.496, 7.287], [6.962, 6.324, 8.107], [1.515, 7.2, 6.221], [6.756, 0.891, 6.148], [4.861, 9.972, 9.262], [3.978, 6.943, 13.154], [9.995, 2.196, 10.874], [9.56, 3.392, 14.613], [9.312, 0.175, 5.986], [3.772, 2.198, 10.958], [7.336, 5.367, 11.9], [1.614, 5.72, 9.877], [3.102, 7.544, 6.434], [8.139, 0.051, 15.357], [1.93, 8.566, 16.026], [2.27, 0.964, 12.64], [6.295, 9.436, 9.862], [1.616, 2.49, 12.909], [1.72, 0.223, 10.2], [10.275, 1.656, 9.355], [6.344, 5.812, 9.56], [6.471, 2.842, 14.362], [1.259, 4.335, 6.025], [4.125, 8.691, 8.569], [4.096, 10.101, 16.024], [7.865, 5.227, 7.241], [2.407, 1.551, 6.301], [8.038, 9.411, 12.704], [8.889, 4.833, 11.849], [0.943, 5.465, 8.448], [9.067, 4.085, 7.32], [7.766, 9.161, 9.251], [9.366, 4.546, 13.358], [0.387, 9.993, 7.85], [9.349, 9.759, 11.812], [3.862, 8.347, 14.022], [1.448, 0.438, 5.605], [8.086, 2.621, 14.224], [5.142, 6.943, 11.955], [7.754, 7.709, 8.539], [0.878, 2.791, 11.481], [8.077, 10.421, 8.306], [5.92, 5.699, 11.141], [4.289, 3.25, 12.102], [0.643, 8.482, 5.668], [5.111, 9.277, 6.229], [0.287, 9.986, 6.227], [4.492, 8.036, 7.112], [2.027, 2.975, 5.567], [0.948, 0.635, 8.852], [1.867, 4.512, 7.528], [2.952, 3.439, 13.053], [8.439, 9.662, 23.15], [9.148, 4.449, 18.77], [4.558, 9.655, 24.636], [6.019, 6.072, 20.876], [10.332, 1.089, 20.526], [9.373, 1.656, 18.729], [9.037, 9.764, 17.834], [2.243, 6.132, 19.172], [6.752, 7.962, 14.78], [4.835, 7.772, 20.564], [0.604, 0.9, 24.247], [2.377, 9.763, 19.454], [7.324, 0.913, 22.867], [8.706, 6.003, 21.031], [6.299, 9.95, 17.526], [5.855, 0.908, 24.261], [7.472, 6.084, 19.383], [3.196, 6.146, 23.156], [3.512, 9.692, 21.081], [1.749, 9.648, 24.674], [6.209, 7.644, 19.008], [4.558, 6.149, 24.638], [3.327, 7.893, 19.144], [1.75, 6.145, 24.675], [9.522, 7.712, 15.893], [7.003, 6.161, 24.688], [1.753, 2.646, 24.674], [0.733, 6.309, 20.502], [4.608, 4.405, 22.673], [0.606, 7.898, 24.252], [4.604, 0.903, 22.675], [0.605, 4.398, 24.25], [2.772, 2.64, 18.724], [4.38, 2.498, 17.464], [4.561, 2.657, 24.63], [6.037, 2.714, 20.798], [7.543, 2.688, 19.291], [10.096, 8.061, 20.527], [1.201, 4.129, 19.214], [5.133, 0.834, 20.634], [3.437, 6.085, 21.019], [10.224, 4.36, 20.642], [9.851, 0.912, 22.663], [3.546, 2.638, 20.707], [9.855, 7.907, 22.668], [4.608, 7.898, 22.678], [9.808, 9.662, 24.621], [5.855, 4.408, 24.263], [8.441, 6.161, 23.156], [3.663, 4.694, 18.851], [7.326, 7.91, 22.87], [7.004, 2.659, 24.683], [7.001, 9.659, 24.68], [8.758, 7.666, 19.086], [4.885, 4.38, 20.517], [1.48, 1.062, 19.108], [2.077, 0.898, 22.859], [9.809, 6.156, 24.629], [8.73, 2.771, 20.972], [8.439, 2.662, 23.152], [3.194, 9.649, 23.157], [0.828, 9.724, 20.807], [7.386, 9.331, 19.169], [4.262, 7.417, 16.469], [9.853, 4.41, 22.667], [2.082, 7.896, 22.866], [7.326, 4.415, 22.872], [2.078, 4.397, 22.861], [8.75, 9.649, 20.89], [9.812, 2.658, 24.623], [5.857, 7.905, 24.265], [3.194, 2.65, 23.152], [0.194, 0.106, 16.257], [6.388, 4.308, 15.05], [6.902, 0.819, 19.607], [0.49, 2.698, 14.05], [6.416, 4.385, 18.968], [5.266, 0.891, 16.954], [4.372, 5.77, 14.216], [5.6, 2.768, 12.966], [7.004, 6.162, 16.77], [0.232, 4.253, 17.384], [9.513, 0.886, 11.729], [9.811, 6.109, 11.377], [0.183, 8.869, 16.831], [8.912, 0.98, 16.874], [0.847, 8.503, 18.613], [1.066, 5.922, 17.422], [4.998, 5.484, 16.202], [5.779, 1.584, 15.179], [0.724, 2.668, 21.155], [5.979, 9.437, 20.776], [4.057, 0.511, 18.868], [1.011, 7.261, 11.194], [8.191, 6.401, 15.092], [9.678, 4.803, 15.696], [1.675, 3.182, 17.015], [6.716, 9.838, 14.142]]}, "structure_after_r2SCAN": {"cell_angstrom": [10.5, 10.5, 30.0], "elements": "Si O O O O Si O Si O O O O O O O O Si O O O O Si Si O Si Si Si Si O O O O O O O O O Si O O O Si Si O O O Si O Si Si Si Si O O Si O O O O O O O Si Si O O Si Si O Si O O Hf O O O Hf O O Hf O Hf Hf Hf O O O Hf Hf Hf O O O O O O O O O O O Hf O Hf Hf O O O Hf Hf O Hf O Hf O O O O O Hf Hf O O O O O Hf O O O O Hf Hf O Hf O O O O O O O Hf Hf O O O O O Ta O O O Ta O O Ta Ta O O Po O O O O Po Po O O Po", "tags": "11111001100110100000000001110111011111111100100110011011011010110000000121211111112121121212121212212222112111111121222221222111221221112222122211111111111111111111111111", "positions_angstrom": [[2.948, 0.711, 11.101], [4.884, 4.362, 11.219], [9.814, 2.2, 16.043], [2.432, 6.569, 12.487], [4.096, 10.164, 10.682], [8.188, 0.898, 6.96], [1.486, 5.811, 5.312], [3.626, 8.421, 15.516], [-0.1, 8.837, 12.429], [5.612, 6.841, 7.308], [10.018, 4.666, 8.571], [8.961, 3.379, 10.867], [7.34, 1.51, 16.982], [2.063, 1.444, 7.931], [8.98, 9.124, 10.314], [3.98, 1.221, 5.983], [5.26, 0.381, 6.554], [0.76, 6.857, 7.627], [5.217, 0.581, 8.154], [10.128, 4.132, 6.064], [8.543, 2.496, 7.287], [6.962, 6.324, 8.107], [1.515, 7.2, 6.221], [6.756, 0.891, 6.148], [4.861, 9.972, 9.262], [3.97, 6.774, 13.06], [10.02, 2.139, 10.851], [9.58, 3.083, 14.524], [9.312, 0.175, 5.986], [3.754, 2.107, 10.859], [7.349, 5.252, 11.877], [1.58, 5.794, 9.875], [3.102, 7.544, 6.434], [8.347, -0.339, 15.071], [2.053, 8.217, 15.891], [2.302, 0.845, 12.592], [6.295, 9.428, 9.833], [1.674, 2.37, 12.845], [1.721, 0.147, 10.166], [10.278, 1.645, 9.323], [6.378, 5.745, 9.534], [6.487, 2.537, 14.268], [1.259, 4.335, 6.025], [4.125, 8.691, 8.569], [4.142, 9.911, 15.885], [7.865, 5.227, 7.241], [2.407, 1.551, 6.301], [7.761, 9.658, 12.467], [8.892, 4.708, 11.811], [0.943, 5.465, 8.448], [9.067, 4.085, 7.32], [7.766, 9.159, 9.246], [9.364, 4.294, 13.287], [0.387, 9.993, 7.85], [9.23, 9.739, 11.814], [3.949, 8.19, 13.895], [1.448, 0.438, 5.605], [8.111, 2.35, 14.131], [5.109, 6.794, 11.852], [7.754, 7.709, 8.539], [0.918, 2.725, 11.436], [8.077, 10.421, 8.306], [5.94, 5.576, 11.097], [4.345, 3.088, 12.034], [0.643, 8.482, 5.668], [5.111, 9.277, 6.229], [0.287, 9.986, 6.227], [4.492, 8.036, 7.112], [2.027, 2.975, 5.567], [0.948, 0.635, 8.852], [1.867, 4.512, 7.528], [3.017, 3.302, 12.996], [8.41, 9.149, 22.911], [9.201, 3.936, 18.544], [4.53, 9.142, 24.398], [6.012, 5.589, 20.638], [10.333, 0.545, 20.332], [9.351, 1.113, 18.553], [9.096, 9.266, 17.548], [2.266, 5.617, 19.003], [6.983, 7.51, 14.296], [4.839, 7.301, 20.346], [0.576, 0.388, 24.008], [2.354, 9.232, 19.226], [7.295, 0.4, 22.628], [8.698, 5.52, 20.786], [6.466, 9.371, 17.011], [5.827, 0.395, 24.022], [7.472, 5.606, 19.162], [3.167, 5.634, 22.917], [3.516, 9.183, 20.836], [1.721, 9.136, 24.436], [6.186, 7.164, 18.767], [4.53, 5.637, 24.399], [3.331, 7.374, 18.923], [1.722, 5.633, 24.436], [9.67, 7.29, 15.61], [6.975, 5.649, 24.45], [1.725, 2.134, 24.435], [0.705, 5.806, 20.261], [4.58, 3.893, 22.434], [0.578, 7.386, 24.013], [4.576, 0.39, 22.436], [0.577, 3.886, 24.012], [2.799, 2.094, 18.523], [4.576, 2.067, 17.497], [4.533, 2.145, 24.391], [6.054, 2.176, 20.571], [7.528, 2.197, 19.053], [10.062, 7.551, 20.296], [1.241, 3.604, 19.031], [5.046, 0.345, 20.381], [3.443, 5.583, 20.798], [10.222, 3.837, 20.427], [9.823, 0.4, 22.424], [3.55, 2.102, 20.498], [9.827, 7.394, 22.429], [4.58, 7.385, 22.439], [9.78, 9.149, 24.382], [5.826, 3.896, 24.024], [8.413, 5.649, 22.917], [3.679, 4.192, 18.665], [7.298, 7.397, 22.632], [6.976, 2.147, 24.444], [6.972, 9.147, 24.441], [8.735, 7.188, 18.823], [4.909, 3.876, 20.305], [1.467, 0.539, 18.93], [2.049, 0.386, 22.62], [9.781, 5.644, 24.39], [8.696, 2.249, 20.728], [8.411, 2.15, 22.913], [3.166, 9.136, 22.919], [0.828, 9.166, 20.607], [7.356, 8.834, 18.823], [4.477, 7.272, 16.297], [9.824, 3.897, 22.428], [2.053, 7.384, 22.627], [7.297, 3.902, 22.633], [2.049, 3.885, 22.622], [8.73, 9.216, 20.554], [9.783, 2.145, 24.384], [5.828, 7.393, 24.026], [3.165, 2.137, 22.914], [0.327, -0.276, 16.111], [6.346, 4.001, 14.954], [6.58, 0.368, 18.976], [0.548, 2.516, 13.972], [6.46, 3.901, 18.752], [5.463, 0.514, 16.889], [4.357, 5.578, 14.101], [5.631, 2.51, 12.858], [7.039, 5.877, 16.616], [0.328, 3.743, 17.212], [9.563, 0.84, 11.702], [9.817, 6.021, 11.463], [0.255, 8.445, 16.618], [9.044, 0.525, 16.656], [0.829, 7.981, 18.389], [1.204, 5.396, 17.201], [5.054, 5.308, 16.05], [5.821, 1.247, 15.042], [0.694, 2.153, 20.946], [6.004, 8.995, 20.478], [3.99, -0.033, 18.613], [0.937, 7.23, 11.261], [8.263, 5.997, 14.935], [9.708, 4.416, 15.621], [1.773, 2.646, 16.831], [6.723, 9.473, 14.146]]}, "run_times": ["melt and quench of 2 cells with the learned potential PET-MAD, 64 runs (170 atoms): 2,126 to 9,686 s each on 4 vCPUs (AMD EPYC, Intel Xeon).", "r²SCAN relaxation, 126 runs (170 atoms): 477 to 2,727 s each on 16 vCPUs (AMD EPYC, Intel Xeon).", "HSE06 single point, 4 runs (170 atoms): 732 to 1,342 s each on 16 vCPUs (AMD EPYC, Intel Xeon)."]}